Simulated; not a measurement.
{"material": "amorphous Zr₀.₉Ti₀.₁O₂ on monolayer MoSe₂", "family": "amorphous insulators on monolayer channels", "design": {"channel": "MoSe2", "host": "Zr", "guest": "Ti", "share": 0.1, "nitrogen": 0}, "what": "one periodic stack of amorphous Zr₀.₉Ti₀.₁O₂ and monolayer MoSe₂, with two interfaces", "formula": "Mo12Ti4Zr36H8O84Se24", "method": "A stack is periodic, with one perfect trigonal prismatic sheet of 12 formula units between the two faces of a film of the insulator. The film was melted and quenched alone by the learned potential PET-MAD, with every mass set to 25 u, and four hydrogens on each face, which extra anions balance (two H₂O in an oxide). Restraints kept it within 21 Å, the anions apart, and each hydrogen on an anion near its face. That potential, with D3's dispersion, laid the sheet on the film and set the stack's height. Then r²SCAN+rVV10 relaxed its atoms for up to about eight steps at Γ, and r²SCAN at one other k-point lined up the sheet and the film's middle by the potentials at their atoms. The insulator's edges are medians over 6 cells of the glass alone, which PET-MAD quenched and r²SCAN relaxed. They are from PBE0 with 1/ε∞ of exact exchange, in one snapshot of PET-MAD's zero-point and 300 K vibrations. The sheet is cut from the 2H crystal, as r²SCAN+rVV10 relaxes that. Its edges are the free sheet's in HSE06, each moved as spin–orbit coupling moves r²SCAN's. The code is our DFT code, but for the crystal, the spin–orbit shifts and the glass's ε∞, which are VASP's.", "check_against_measurements": {"summary": "This method failed its check, against 20 barriers for holes by photoemission on MoS₂ and WS₂ of one or more layers. A change of insulator was 1.31 eV off (root mean square), where 0.5 was allowed and predicting no change gives 1.28. The values were 1.0 eV off, and the worst, one each of TiO₂ and ZnO, 2.5 eV. Three changes of channel on silica were 0.95 eV off, against 0.57. Six conduction edges by internal photoemission were from 0.4 eV too low to 1.4 eV too high. These figures are from before hydrogen was tethered to the anions in the melt. The channel's gap, which the barrier for electrons subtracts, is unchecked, as are the density, the permittivity and the bonds.", "properties": {}}, "caveats": ["The barriers rest on the dipoles of the film's faces, which the potential and the assumed amount of hydrogen set, and the standard errors leave that out. The potential feels no long-range field, and nothing keeps a film unpolarised. So a stack's barriers are for the film's middle, between faces whose own can differ by 2 eV. An insulator that is grown on a sheet may meet it quite differently, and its screening of the sheet's gap isn't included.", "A stack has a gap if r²SCAN gives it over 0.3 eV at its one k-point. The others are averaged in, and the mean is unsound if they are the majority.", "By our own rule, a cell is partly crystallised if its cations' strongest Bragg peak is over half a perfect crystal's. Glassy ones have 0.15 to 0.4 of it, and some lie between.", "The hybrid's gaps of these glasses can miss those of real films by about 2 eV either way. Silica's is 9.9 eV against a measured 8.9 (Afanas'ev and Stesmans, 2000).", "The quick quench leaves defects in some films, such as molecules of water, or silicon with under four anions."], "this_stack": {"electron_barrier_ev": 1.5, "hole_barrier_ev": 2.223, "r2scan_gap_at_one_k_point_ev": 2.001}, "mean_of_all_stacks": {"electron_barrier_ev": 1.371, "hole_barrier_ev": 2.355, "percent_with_a_gap": 100.0}, "partly_crystallised": false, "strongest_bragg_peak_of_the_cations": 0.272, "closest_pair_across_without_hydrogen": {"atoms": "Se–O", "angstrom": 3.03}, "hydrogens_on_no_anion": 0, "oxygens_with_two_or_more_hydrogens": 0, "quench_ps": 14.4, "structure_from_learned_potential": {"lattice_angstrom": [[11.46, 0.0, 0.0], [-5.73, 9.924, 0.0], [0.0, 0.0, 24.466]], "sites_fractional": [["Mo", 0.1477, 0.6612, 0.0636], ["Se", 0.8146, 0.3282, 0.9961], ["Se", 0.8181, 0.3295, 0.1316], ["Mo", 0.3144, 0.9957, 0.0655], ["Se", 0.9817, 0.6626, 0.9962], ["Se", 0.9824, 0.6611, 0.132], ["Mo", 0.1489, 0.1617, 0.0644], ["Se", 0.8161, 0.8289, 0.9968], ["Se", 0.8151, 0.8291, 0.1327], ["Mo", 0.3161, 0.4949, 0.0632], ["Se", 0.9822, 0.1604, 0.9963], ["Se", 0.9825, 0.1631, 0.1316], ["Mo", 0.4819, 0.8291, 0.0645], ["Se", 0.1495, 0.4958, 0.9952], ["Se", 0.1487, 0.4938, 0.1294], ["Mo", 0.4813, 0.3285, 0.0643], ["Se", 0.1487, 0.9944, 0.9973], ["Se", 0.1475, 0.9955, 0.1329], ["Mo", 0.6496, 0.6635, 0.0643], ["Se", 0.3156, 0.3275, 0.9961], ["Se", 0.3147, 0.3291, 0.1317], ["Mo", 0.8158, 0.995, 0.0646], ["Se", 0.4834, 0.6635, 0.9966], ["Se", 0.4811, 0.6616, 0.1315], ["Mo", 0.6495, 0.1631, 0.065], ["Se", 0.3145, 0.8304, 0.9979], ["Se", 0.3132, 0.8267, 0.1315], ["Mo", 0.8168, 0.4954, 0.0639], ["Se", 0.4819, 0.1615, 0.9973], ["Se", 0.4824, 0.1634, 0.1328], ["Mo", 0.9815, 0.8284, 0.0649], ["Se", 0.6489, 0.4956, 0.9967], ["Se", 0.6507, 0.4964, 0.1304], ["Mo", 0.9823, 0.3281, 0.063], ["Se", 0.6494, 0.9966, 0.9975], ["Se", 0.649, 0.9957, 0.1323], ["Ti", 0.3094, 0.3936, 0.3708], ["O", 0.2663, 0.6241, 0.6519], ["O", 0.3, 0.1653, 0.6542], ["O", 0.0748, 0.3174, 0.7079], ["Zr", 0.5325, 0.5956, 0.7724], ["O", 0.583, 0.3209, 0.721], ["Zr", 0.7303, 0.3034, 0.7509], ["O", 0.9338, 0.7755, 0.4121], ["O", 0.3145, 0.1298, 0.2758], ["Zr", 0.0463, 0.7266, 0.5324], ["O", 0.0796, 0.1039, 0.4436], ["Zr", 0.5747, 0.0501, 0.6324], ["O", 0.5761, 0.9193, 0.4638], ["O", 0.2132, 0.44, 0.5272], ["O", 0.9543, 0.2952, 0.5982], ["Zr", 0.3689, 0.3824, 0.5145], ["O", 0.8952, 0.8081, 0.6801], ["O", 0.347, 0.6206, 0.7492], ["O", 0.5993, 0.4549, 0.4915], ["O", 0.4701, 0.3431, 0.5735], ["Ti", 0.1656, 0.0718, 0.3188], ["Zr", 0.8822, 0.6305, 0.3525], ["O", 0.8579, 0.4163, 0.8086], ["O", 0.1655, 0.6364, 0.8275], ["O", 0.5995, 0.7669, 0.2651], ["O", 0.9035, 0.4627, 0.317], ["O", 0.285, 0.6973, 0.3249], ["O", 0.5784, 0.779, 0.3615], ["O", 0.8574, 0.9883, 0.3916], ["Zr", 0.5873, 0.5928, 0.3152], ["Ti", 0.4606, 0.8128, 0.3106], ["Zr", 0.4721, 0.3384, 0.6603], ["O", 0.8028, 0.0068, 0.7204], ["O", 0.4023, 0.5578, 0.8447], ["O", 0.6261, 0.2436, 0.4574], ["O", 0.8838, 0.5009, 0.7042], ["O", 0.3791, 0.5264, 0.3239], ["O", 0.5944, 0.2196, 0.3541], ["O", 0.153, 0.4152, 0.3932], ["O", 0.0651, 0.9306, 0.5145], ["O", 0.4527, 0.8748, 0.242], ["O", 0.6998, 0.5074, 0.6219], ["O", 0.2251, 0.6873, 0.5399], ["Zr", 0.3369, 0.6083, 0.5784], ["O", 0.9325, 0.7088, 0.8062], ["Zr", 0.265, 0.4615, 0.6957], ["O", 0.5534, 0.8889, 0.6886], ["O", 0.4144, 0.022, 0.4504], ["Zr", 0.9796, 0.6998, 0.6651], ["O", 0.1441, 0.5135, 0.2465], ["Zr", 0.5824, 0.0676, 0.4088], ["O", 0.9967, 0.5395, 0.4936], ["O", 0.7975, 0.2078, 0.4031], ["O", 0.0175, 0.0987, 0.6167], ["Zr", 0.2319, 0.0476, 0.4634], ["O", 0.0711, 0.7536, 0.3219], ["O", 0.3793, 0.9434, 0.6498], ["O", 0.4393, 0.8227, 0.8953], ["O", 0.6598, 0.5638, 0.8116], ["Zr", 0.9897, 0.201, 0.3981], ["Zr", 0.9088, 0.8962, 0.4599], ["O", 0.6114, 0.6767, 0.7005], ["O", 0.8718, 0.0482, 0.5125], ["O", 0.4336, 0.334, 0.3563], ["O", 0.7379, 0.0147, 0.6148], ["O", 0.6563, 0.2545, 0.2516], ["Zr", 0.3655, 0.7203, 0.8279], ["Zr", 0.6756, 0.5965, 0.5532], ["O", 0.8584, 0.69, 0.522], ["Zr", 0.0044, 0.5909, 0.7843], ["O", 0.8011, 0.4809, 0.4163], ["Zr", 0.3314, 0.794, 0.7013], ["O", 0.0957, 0.6053, 0.3962], ["Zr", 0.1758, 0.0495, 0.5974], ["O", 0.1023, 0.8422, 0.6072], ["O", 0.9709, 0.2783, 0.3221], ["O", 0.7895, 0.7335, 0.3142], ["O", 0.7544, 0.3392, 0.5429], ["O", 0.5617, 0.0498, 0.5484], ["O", 0.2009, 0.2022, 0.5413], ["O", 0.406, 0.4194, 0.7262], ["O", 0.7154, 0.0439, 0.3095], ["O", 0.708, 0.7803, 0.5871], ["O", 0.5108, 0.4427, 0.2482], ["Ti", 0.622, 0.9471, 0.7589], ["O", 0.578, 0.2302, 0.6196], ["Zr", 0.8356, 0.362, 0.467], ["O", 0.1659, 0.2191, 0.3484], ["Zr", 0.0297, 0.2209, 0.5435], ["Zr", 0.5138, 0.2763, 0.287], ["Zr", 0.0916, 0.494, 0.3241], ["O", 0.6762, 0.4738, 0.3263], ["O", 0.7667, 0.2291, 0.6762], ["O", 0.9908, 0.3091, 0.4715], ["Zr", 0.8013, 0.3967, 0.622], ["O", 0.4772, 0.8059, 0.566], ["Zr", 0.6822, 0.9198, 0.5393], ["O", 0.5898, 0.7997, 0.7992], ["Zr", 0.53, 0.6914, 0.4373], ["Zr", 0.774, 0.2477, 0.3118], ["O", 0.1279, 0.7305, 0.719], ["Zr", 0.5287, 0.2196, 0.5328], ["Zr", 0.1604, 0.5382, 0.4642], ["O", 0.4866, 0.5896, 0.532], ["O", 0.3923, 0.243, 0.4658], ["O", 0.3526, 0.7035, 0.4511], ["O", 0.6112, 0.5865, 0.3987], ["Zr", 0.3852, 0.8714, 0.506], ["O", 0.3766, 0.4745, 0.4388], ["Zr", 0.5932, 0.3927, 0.4119], ["O", 0.4385, 0.9319, 0.3546], ["O", 0.961, 0.5815, 0.5995], ["O", 0.704, 0.7885, 0.4812], ["O", 0.4161, 0.8773, 0.7742], ["Zr", 0.9217, 0.1728, 0.6665], ["O", 0.2092, 0.995, 0.3787], ["O", 0.6644, 0.116, 0.7793], ["O", 0.3457, 0.4529, 0.6239], ["Zr", 0.7995, 0.9212, 0.3158], ["O", 0.1918, 0.8279, 0.4658], ["O", 0.9929, 0.998, 0.2915], ["O", 0.325, 0.0499, 0.5436], ["Zr", 0.7432, 0.8418, 0.6667], ["Zr", 0.2163, 0.8071, 0.3756], ["H", 0.2188, 0.5968, 0.2339], ["H", 0.5548, 0.4697, 0.2128], ["H", 0.4083, 0.9271, 0.2391], ["H", 0.5903, 0.7703, 0.2259], ["H", 0.4441, 0.5582, 0.879], ["H", 0.965, 0.8021, 0.7986], ["H", 0.7573, 0.6127, 0.8161], ["H", 0.5238, 0.8884, 0.9107]]}, "structure_after_r2scan": {"lattice_angstrom": [[11.46, 0.0, 0.0], [-5.73, 9.924, 0.0], [0.0, 0.0, 24.466]], "sites_fractional": [["Mo", 0.1587, 0.7348, 0.0667], ["Se", 0.825, 0.3997, 0.9992], ["Se", 0.826, 0.4007, 0.1357], ["Mo", 0.3245, 0.0676, 0.068], ["Se", 0.9918, 0.7343, 0.9991], ["Se", 0.9925, 0.7336, 0.1353], ["Mo", 0.1577, 0.2332, 0.0677], ["Se", 0.8259, 0.9011, 0.9994], ["Se", 0.8253, 0.9011, 0.1357], ["Mo", 0.3247, 0.566, 0.0669], ["Se", 0.9917, 0.2336, 0.9995], ["Se", 0.9913, 0.2342, 0.1357], ["Mo", 0.4914, 0.9001, 0.0672], ["Se", 0.1584, 0.5673, 0.9988], ["Se", 0.1585, 0.5688, 0.1342], ["Mo", 0.4911, 0.4003, 0.0675], ["Se", 0.1582, 0.0669, 0.9998], ["Se", 0.1576, 0.0668, 0.1361], ["Mo", 0.6598, 0.7343, 0.0671], ["Se", 0.3245, 0.3991, 0.9993], ["Se", 0.3237, 0.3999, 0.1354], ["Mo", 0.825, 0.0672, 0.0674], ["Se", 0.4927, 0.7325, 0.9997], ["Se", 0.4919, 0.7326, 0.1341], ["Mo", 0.6588, 0.2342, 0.0678], ["Se", 0.3252, 0.9023, 0.9996], ["Se", 0.3248, 0.9005, 0.135], ["Mo", 0.8265, 0.5666, 0.067], ["Se", 0.4916, 0.2339, 1.0], ["Se", 0.4917, 0.2341, 0.1358], ["Mo", 0.9917, 0.9004, 0.0676], ["Se", 0.6586, 0.5666, 0.9993], ["Se", 0.6609, 0.5685, 0.1342], ["Mo", 0.9916, 0.4005, 0.0672], ["Se", 0.6581, 0.0672, 0.9996], ["Se", 0.6578, 0.0664, 0.1355], ["Ti", 0.3048, 0.3827, 0.367], ["O", 0.2676, 0.6053, 0.6505], ["O", 0.297, 0.1463, 0.654], ["O", 0.0792, 0.3018, 0.7038], ["Zr", 0.5384, 0.5818, 0.7728], ["O", 0.6085, 0.3263, 0.711], ["Zr", 0.7398, 0.2917, 0.7485], ["O", 0.9278, 0.753, 0.4134], ["O", 0.307, 0.1107, 0.2765], ["Zr", 0.0394, 0.7068, 0.5305], ["O", 0.0743, 0.094, 0.447], ["Zr", 0.5788, 0.0379, 0.6329], ["O", 0.569, 0.8995, 0.4631], ["O", 0.2117, 0.4153, 0.5236], ["O", 0.9669, 0.2697, 0.5914], ["Zr", 0.366, 0.3582, 0.51], ["O", 0.902, 0.7938, 0.6755], ["O", 0.3546, 0.6086, 0.7492], ["O", 0.5931, 0.4292, 0.4919], ["O", 0.4516, 0.3078, 0.5708], ["Ti", 0.1565, 0.0521, 0.3186], ["Zr", 0.8792, 0.6093, 0.3537], ["O", 0.8762, 0.3996, 0.804], ["O", 0.1765, 0.6254, 0.8274], ["O", 0.5979, 0.7416, 0.2661], ["O", 0.8994, 0.4437, 0.3134], ["O", 0.2593, 0.6674, 0.3209], ["O", 0.584, 0.7671, 0.363], ["O", 0.854, 0.9665, 0.3924], ["Zr", 0.5879, 0.5689, 0.3157], ["Ti", 0.4406, 0.7592, 0.3113], ["Zr", 0.4675, 0.3245, 0.6568], ["O", 0.8078, 0.9955, 0.7182], ["O", 0.4144, 0.553, 0.8466], ["O", 0.6174, 0.2139, 0.4577], ["O", 0.8877, 0.4944, 0.7021], ["O", 0.3883, 0.5367, 0.3276], ["O", 0.579, 0.1951, 0.3537], ["O", 0.1476, 0.3988, 0.3904], ["O", 0.0626, 0.9126, 0.5136], ["O", 0.4368, 0.8262, 0.2434], ["O", 0.6706, 0.4872, 0.618], ["O", 0.2159, 0.6618, 0.5381], ["Zr", 0.3303, 0.5838, 0.5754], ["O", 0.9418, 0.6934, 0.8111], ["Zr", 0.2693, 0.4481, 0.6961], ["O", 0.5592, 0.8723, 0.6874], ["O", 0.4016, 0.9903, 0.4435], ["Zr", 0.992, 0.6902, 0.6643], ["O", 0.149, 0.4481, 0.2497], ["Zr", 0.5743, 0.0369, 0.4041], ["O", 0.9856, 0.5175, 0.494], ["O", 0.7894, 0.1851, 0.4033], ["O", 0.0156, 0.0688, 0.614], ["Zr", 0.2284, 0.0273, 0.4619], ["O", 0.0636, 0.7374, 0.3221], ["O", 0.3849, 0.9288, 0.6508], ["O", 0.4368, 0.8308, 0.8935], ["O", 0.6675, 0.5496, 0.8106], ["Zr", 0.9826, 0.1802, 0.3969], ["Zr", 0.9011, 0.8736, 0.4607], ["O", 0.6236, 0.6702, 0.7036], ["O", 0.8615, 0.0221, 0.5106], ["O", 0.4345, 0.3331, 0.3504], ["O", 0.7382, 1.0, 0.6136], ["O", 0.651, 0.2322, 0.2515], ["Zr", 0.3777, 0.7154, 0.8291], ["Zr", 0.6704, 0.5873, 0.548], ["O", 0.855, 0.6835, 0.5197], ["Zr", 0.0175, 0.5821, 0.7848], ["O", 0.7925, 0.4518, 0.4165], ["Zr", 0.3405, 0.7771, 0.7006], ["O", 0.0833, 0.5836, 0.3957], ["Zr", 0.1754, 0.029, 0.5968], ["O", 0.1121, 0.8229, 0.6044], ["O", 0.9599, 0.2532, 0.3219], ["O", 0.786, 0.7124, 0.3161], ["O", 0.7479, 0.3198, 0.5461], ["O", 0.5602, 0.0278, 0.5492], ["O", 0.2037, 0.1775, 0.5393], ["O", 0.4118, 0.4067, 0.7264], ["O", 0.7059, 0.0254, 0.3142], ["O", 0.6957, 0.7613, 0.5874], ["O", 0.5086, 0.4252, 0.2479], ["Ti", 0.6319, 0.9352, 0.757], ["O", 0.5683, 0.2094, 0.6195], ["Zr", 0.8256, 0.3354, 0.4692], ["O", 0.1625, 0.2022, 0.3488], ["Zr", 0.0314, 0.1916, 0.5357], ["Zr", 0.5072, 0.2546, 0.2841], ["Zr", 0.0836, 0.47, 0.3219], ["O", 0.6756, 0.45, 0.3263], ["O", 0.7741, 0.2214, 0.6729], ["O", 0.986, 0.2905, 0.4696], ["Zr", 0.7775, 0.3885, 0.6259], ["O", 0.4677, 0.7799, 0.5629], ["Zr", 0.6728, 0.9019, 0.5386], ["O", 0.5962, 0.7903, 0.7999], ["Zr", 0.5231, 0.6687, 0.4355], ["Zr", 0.7674, 0.2284, 0.3127], ["O", 0.1384, 0.7156, 0.7194], ["Zr", 0.5267, 0.1994, 0.5329], ["Zr", 0.1492, 0.518, 0.4629], ["O", 0.4789, 0.5658, 0.5283], ["O", 0.3883, 0.2212, 0.4598], ["O", 0.3439, 0.6789, 0.4488], ["O", 0.6107, 0.5651, 0.3999], ["Zr", 0.3774, 0.852, 0.5045], ["O", 0.3712, 0.4507, 0.4348], ["Zr", 0.586, 0.3663, 0.4104], ["O", 0.4274, 0.8907, 0.3534], ["O", 0.9395, 0.5665, 0.5983], ["O", 0.6936, 0.7642, 0.4818], ["O", 0.4229, 0.8643, 0.7729], ["Zr", 0.9286, 0.1603, 0.66], ["O", 0.1976, 0.9745, 0.3789], ["O", 0.663, 0.1029, 0.7752], ["O", 0.353, 0.4389, 0.6248], ["Zr", 0.7885, 0.8995, 0.3169], ["O", 0.183, 0.8031, 0.4649], ["O", 0.9842, 0.98, 0.2925], ["O", 0.3254, 0.0234, 0.5394], ["Zr", 0.75, 0.8301, 0.665], ["Zr", 0.2101, 0.787, 0.3751], ["H", 0.2254, 0.5186, 0.2309], ["H", 0.5461, 0.457, 0.2118], ["H", 0.3672, 0.8494, 0.2387], ["H", 0.5855, 0.7498, 0.2274], ["H", 0.4522, 0.5467, 0.8809], ["H", 0.9829, 0.7855, 0.8228], ["H", 0.7644, 0.5997, 0.8171], ["H", 0.5081, 0.9162, 0.9062]]}, "definitions": "The barrier for holes is the channel's valence edge less the insulator's, and that for electrons is the insulator's conduction edge less the channel's. By our own rule, the glass's valence edge passes over one filled level for every 20 anions, which in oxides usually puts it 0.2 to 0.7 eV under the highest, and with nitrogen can put it further. Its conduction edge passes over up to as many empty levels that are spread over fewer than ten atoms.", "run_times": ["r²SCAN and HSE06 on the channel in our DFT code, 2 runs (3 to 12 atoms): 10 to 58 s each on 16 vCPUs (AMD EPYC).", "melt, quench and vibrations of the glass with PET-MAD, 6 runs (99 atoms): 1,673 to 2,534 s each on 4 vCPUs (AMD EPYC, Intel Xeon).", "r²SCAN relaxation of the glass in our DFT code, 6 runs (99 atoms): 88 to 442 s each on 16 vCPUs (AMD EPYC, Intel Xeon).", "levels of the glass in our DFT code, once with HSE06 and twice with dielectric-dependent PBE0, 6 runs (99 atoms): 208 to 513 s each on 16 vCPUs (AMD EPYC, Intel Xeon).", "melt and quench of the film with PET-MAD, 16 runs (132 atoms): 1,542 to 2,679 s each on 4 vCPUs (AMD EPYC).", "relaxation of the sheet on the film with PET-MAD and D3, 16 runs (168 atoms): 608 to 863 s each on 4 vCPUs (AMD EPYC).", "r²SCAN+rVV10 relaxation of the stack in our DFT code, 16 runs (168 atoms): 90 to 227 s each on 16 vCPUs (AMD EPYC, Intel Xeon)."]}